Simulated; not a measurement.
{"title": "A matched pair for the selective deposition of Mo: MoF₆, with Hacac as the inhibitor, on Mo(110) and on Al₂O₃", "precursor": "MoF₆ [molybdenum hexafluoride]", "inhibitor": "Hacac [acetylacetone (enol)]", "co-reactant": "H₂ [hydrogen]", "series": ["Selective deposition: MoF₆ [molybdenum hexafluoride], after each inhibitor, on two surfaces. The first is bare Mo(110), and the second is amorphous Al₂O₃ with 7.2 OH per nm²"], "method": "Plane-wave PAW DFT, on periodic slabs. Learned potentials quenched any glass and proposed the poses and paths, and r²SCAN+rVV10 refined the lowest, so it gives the structures, bond lengths and charges. The other functionals' energies are single points on those structures, with hybrids only where the slab has a gap. A lower pose or path may exist, and only a few sorts of first reaction were searched. On a layer those were up to three sorts at what is left of the surface, and one attack on the inhibitor.", "known_errors": "Such calculations failed our test of whether they predict a measured selectivity. A kinetic rule, which we fixed beforehand, turned their energies into a call of growth on one surface, on the other, or with no selectivity. It was right for 22 of 50 published cases (44%), where always saying “no selectivity” is right for 25. Of the 25 selective cases it got 6 and had 3 backwards, and it called 9 of the other 25 selective. Where all the functionals agreed it was right for 19 of 38. On 24 further cases it got 11, as does that same guess. This tests the slabs, the energies and that rule together, and says nothing of any one energy's accuracy. The simpler comparisons of rates that are given here weren't tested themselves, and neither they nor the methods' agreement should be read as a forecast of whether or where a film grows. Each surface is one small, ideal patch, which is taken to stay as it is. A rate is that of the most reactive site that was found, however scarce, so a face with few such sites can seem as reactive as one with many. Steps, grain boundaries, dirt, later reactions, the precursor's decomposition in the gas and the growth of nuclei are left out, so a ratio of first steps' rates isn't a film's selectivity. This method's transition states missed our check against measurements: r²SCAN+rVV10 put 18 of 19, mostly of small molecules on silicon and metals, lower against the gas than experiments do, and was off by 0.38 eV on average (76% of their mean size, or 3.7 decades in a rate at 250 °C), and rev-vdW-DF2 by 0.30 eV (59%). A second check judged r²SCAN+rVV10's mean errors by pass marks that we fixed beforehand. Its measurements are mostly of small molecules, and its desorptions mostly of weakly bound ones, near 200 K. The 55 free-energy barriers to desorption from metals were 22% off, mostly too high, which passes, but is no better than guessing one value for all (rev-vdW-DF2 was 30% off, mostly too low, and misses). Without Au and Ag r²SCAN+rVV10's error is 32%, which would miss. The 31 on bare oxides and graphite were 18% off, which passes (rev-vdW-DF2 was 29% off, and misses). The 20 prefactors of desorption were 1.5 decades off, mostly too high, which only just passes, but is no better than guessing one value for all. The 16 free-energy barriers to a first reaction on metals were 26% off, mostly too low, which misses (rev-vdW-DF2 was 26% off, mostly too low, and misses). The 14 free-energy barriers to a layer's decomposition on metals were 51% off, mostly too high, which misses, and is no better than guessing one value for all (rev-vdW-DF2 was 50% off, and misses). The worst was four times too high, in a perfect layer that left its fragments no free site, and 3 more layers gave no value. The 10 chances that a precursor reacts at a collision were 4.2 decades off, too high in 8, which misses, and is no better than guessing one value for all (rev-vdW-DF2 was 4.0 decades off, too high in 8, and misses). About half of those references are our estimates from the dose that saturates a face, whereas the calculation is for its best site. The 12 chances that H₂ or CH₄ reacts at a collision with a metal were 1.6 decades off, too high in 12, which passes (rev-vdW-DF2 was 1.0 decades off, too high in 10, and passes). The 43 full layers' densities were 27% off, which misses. On metals the outcome was right for 42 of 43 molecules that react on heating, and 18 of 27 that leave whole, which misses. Another 5 of its slowest cases hadn't ended. No rate was checked for a precursor of Mo, Ru or Hf, on a native oxide, or for any precursor on a layer. The Al₂O₃ slab isn't in its lowest form. The values here count from the slab as it was prepared, unless they say otherwise.", "definitions": "Energies are electronic ones, in eV, with no zero-point term. A binding energy, a top and a reaction energy count from the surface and the molecule apart, and are negative where they lie lower. A reaction's top is its highest saddle, or what stands in for one, and its products may lie higher still. Its barrier is that top above the whole molecule's bound state, as it's given. No barrier was searched between that state and the gas or a path's start, so the desorption barrier is taken as the binding's size. A reaction's values are those of the site where its path was followed, and its product may lie lower at another. A table of the fastest reaction's rates takes each method's own fastest at each temperature. But on a layer each reaction's way in from the gas was followed too, and gives the top where it's the harder step. A layer's loss counts from the intact layer, with any co-reactant apart. It's that of one of the better-held molecules, so a weaker one may go sooner, and the last ones later. A method that has no value for it is given r²SCAN+rVV10's in the fates. Those and the uptakes are a freshly dosed layer's, before any co-reactant. A star marks what is bound to the surface, and ·H a molecule or ligand that has taken up a hydrogen.", "rates": {"about": "Rates are by transition-state theory, from each named method's energies on r²SCAN+rVV10's structures, with a value for each temperature. The spread is the range of the methods' logarithms. rev-vdW-DF2 and optB88-vdW are close kin, so their agreement shows little. Gases are ideal, with their translation, rigid rotation, symmetry number and spin. Calculated vibrations are r²SCAN+rVV10's harmonic ones, of the whole molecule and of the surface's light atoms that it engages. A small imaginary one counts as real, and any under 50 cm⁻¹ is raised to that. Vibrations from the clean face are r²SCAN+rVV10's harmonic ones for the same sort of state without the inhibitor, so they leave out any entropy that crowding takes. Estimated vibrations come from a rule of ours, which turns a gas's rigid motions into soft vibrations and is fitted to calculated ones, so their prefactors are only typical ones. On 919 calculated states, most of them outside that fit, it misses the free energy's thermal part by 12% on average (about 13-fold in a rate at 280 °C), and by far more with bulky ligands, so it's shifted to match a like calculated state where there is one. Every site is taken to cover 0.2 nm², to match the calculated one, to ignore its neighbours and to trap each molecule that strikes it while it's empty. Desorption follows from that by detailed balance. “At once” marks a constant over kT/h, about 10¹³ s⁻¹, where this theory fails and no spread is given. A reaction's rate is how fast an unreacted site is converted for good, if that were its only reaction. A product can fall back until its by-product leaves, or until a further step uses it up, which is assumed to take a second. Only the time that a site spends unreacted is counted, so a rate can exceed that step's. A reaction with no barrier, whose product lies below the bound molecule, is taken straight from the gas, with no wait as that molecule, so its rate is an upper limit. A layer's group that leaves as a molecule counts as lost only once it's in the gas. An H atom that splits off an arriving molecule on a metal is assumed not to return. The rate includes the wait for a molecule, so it can't exceed the collisions, and methods that all reach that limit may still differ on the barrier. Tunnelling, other conformers and a weakly bound molecule's free gliding are left out, so the spread isn't the whole error. These are single steps on an ideal face, and not rates of growth.", "celsius": [250, 400, 550], "pressures_Pa": {"inhibitor": 100, "co-reactant": 100}}, "surfaces": {"Mo(110)": {"is": "bare Mo(110)", "work_function_eV": {"r²SCAN+rVV10": 4.74}}, "Al₂O₃": {"is": "amorphous Al₂O₃ with 7.2 OH per nm²", "note": "This is one patch of 1.1 nm² of one glass, whose sites differ from each other and from other patches'.", "slab's_band_edges_from_the_vacuum_eV": {"r²SCAN+rVV10": {"highest_filled": -6.72, "lowest_empty": -2.14}, "HSE06-D3(BJ)": {"highest_filled": -7.6, "lowest_empty": -1.92}}}}, "precursor_on_the_clean_surfaces": {"Mo(110)": {"cell": "1.12 nm², 64 atoms before the gas, 3×3 k-points and 570 eV", "whole_molecule": {"held_by": "4 bonds between its F and the face's Mo and 2 bonds between its Mo and the face's Mo", "shortest_distances_Å": {"its F to the face's Mo": 2.07, "its Mo to the face's Mo": 3.21}, "its_most_stretched_bond": "Mo–F, by 13%", "bader_charge_of_the_bound_molecule_e": -1.64, "binding_energy_eV": {"r²SCAN+rVV10": -3.39, "rev-vdW-DF2": -2.59, "optB88-vdW": -2.79, "spread": "0.80 eV (24%)"}, "vibrations": "calculated", "desorption": {"log10_prefactor_per_second_at_400_C": 15.7, "log10_rate_constant_per_second": {"r²SCAN+rVV10": [-15.9, -8.8, -4.3], "rev-vdW-DF2": [-8.1, -2.8, 0.6], "optB88-vdW": [-4.3, -0.7]}}}, "fastest_reaction_by_r²SCAN+rVV10_at_400_C": {"equation": "MoF₆ → MoF₄* + F* + F*", "doubts": ["Some of these results are doubtful; see the notes after them."], "sort": "a reaction in which its Mo–F bond parts", "bader_charge_of_the_gas's_atoms_at_its_end_e": -3.02, "reaction_energy_eV": {"r²SCAN+rVV10": -6.16, "rev-vdW-DF2": -5.26, "optB88-vdW": -5.4, "spread": "0.90 eV (15%)"}, "vibrations": "calculated", "notes_on_the_results": {"doubts": ["No barrier was found on the path to its product, so its rate is an upper limit.", "Its reaction energy is that of a lower form of the product, to which no way was calculated."]}}, "other_reactions": [{"equation": "MoF₆ → MoF₄* + F* + F*, in which further bonds part too", "doubts": ["Some of these results are doubtful; see the notes after them."], "r²SCAN+rVV10": {"reaction_energy_eV": -6.08}, "notes_on_the_results": {"doubts": ["Bonds other than its own changed too, and the energies include that.", "Its reaction energy is that of a lower form of the product, to which no way was calculated."]}}]}}, "inhibitor_on_the_clean_surfaces": {"Mo(110)": {"cell": "1.12 nm², 64 atoms before the gas, 3×3 k-points and 540 eV", "whole_molecule": {"held_by": "2 bonds between its O and the face's Mo and 6 bonds between its C and the face's Mo", "shortest_distances_Å": {"its O to the face's Mo": 2.04, "its C to the face's Mo": 2.22}, "its_most_stretched_bond": "C–O, by 10%", "bader_charge_of_the_bound_molecule_e": -1.25, "binding_energy_eV": {"r²SCAN+rVV10": -2.92, "rev-vdW-DF2": -2.55, "optB88-vdW": -2.43, "spread": "0.49 eV (17%)"}, "vibrations": "calculated", "desorption": {"log10_prefactor_per_second_at_400_C": 20.0, "log10_rate_constant_per_second": {"r²SCAN+rVV10": [-8.1, -1.8, 2.1], "rev-vdW-DF2": [-4.5, 1.0, 4.4], "optB88-vdW": [-3.3, 1.9, 5.2], "spread": [4.8, 3.1]}}}, "fastest_reaction_by_r²SCAN+rVV10_at_400_C": {"equation": "Hacac → C₅H₇O₂* + H*, by C–H scission", "doubts": ["Some of these results are doubtful; see the notes after them."], "sort": "scission of one of its C–H bonds", "lengths_at_its_top_Å": {"C–H, parting": 1.49}, "bader_charge_of_the_gas's_atoms_at_its_end_e": -1.76, "vibrations": "calculated", "log10_prefactor_per_second_at_400_C": 13.3, "notes_on_the_results": {"doubts": ["Its reaction energy is that of a lower form of the product, to which no way was calculated."]}}, "other_reactions": [{"equation": "Hacac → acac* + H*, by O–H scission"}]}, "Al₂O₃": {"cell": "1.11 nm², 111 atoms before the gas, 1×1 k-points and 540 eV", "whole_molecule": {"held_by": "1 bond between its O and the face's Al and 1 hydrogen bond between its O and the face's H", "shortest_distances_Å": {"its O to the face's Al": 1.96, "its O to the face's H": 1.96}, "bader_charge_of_the_bound_molecule_e": -0.01, "binding_energy_eV": {"r²SCAN+rVV10": -1.44, "rev-vdW-DF2": -1.28, "optB88-vdW": -1.52, "HSE06-D3(BJ)": -1.39, "ωB97M-V": -1.5, "spread": "0.24 eV (17%)"}, "vibrations": "calculated", "desorption": {"log10_prefactor_per_second_at_400_C": 18.6, "log10_rate_constant_per_second": {"r²SCAN+rVV10": [6.1, 8.9, 10.7], "rev-vdW-DF2": [7.7, 10.1, 11.7], "optB88-vdW": [5.3, 8.3, 10.2], "HSE06-D3(BJ)": [6.6, 9.3, 11.0], "ωB97M-V": [5.6, 8.5, 10.3], "spread": [2.4, 1.8, 1.5]}}}, "fastest_reaction_by_r²SCAN+rVV10_at_400_C": {"equation": "OH* + Hacac → acac* + H₂O", "sort": "condensation of its O–H with the face's O–H group", "lengths_at_its_top_Å": {"O–H, parting": 1.65, "Al–O, forming": 2.44}, "reaction_energy_with_the_by_product_in_the_gas_eV": {"r²SCAN+rVV10": -0.27, "rev-vdW-DF2": -0.13, "optB88-vdW": -0.3, "HSE06-D3(BJ)": -0.29, "ωB97M-V": -0.36, "spread": "0.23 eV (85%)"}, "the_same_with_the_product_settled_to_a_lower_form_which_the_rates_do_not_use_eV": {"r²SCAN+rVV10": -0.67, "rev-vdW-DF2": -0.56, "optB88-vdW": -0.74, "HSE06-D3(BJ)": -0.71, "ωB97M-V": -0.78, "spread": "0.22 eV (33%)"}, "desorption_barrier_of_the_by_product_eV": {"r²SCAN+rVV10": 0.91, "rev-vdW-DF2": 0.77, "optB88-vdW": 0.84, "HSE06-D3(BJ)": 0.76, "ωB97M-V": 0.88, "spread": "0.15 eV (16%)"}, "vibrations": "calculated", "log10_prefactor_per_second_at_400_C": 13.1}, "other_reactions": [{"equation": "Hacac → acac* + H*, by O–H scission", "doubts": ["Some of these results are doubtful; see the notes after them."], "notes_on_the_results": {"doubts": ["At 400 °C its product mostly falls back.", "Another proposed path, which might be lower, came to nothing in DFT.", "Its reaction energy is that of a lower form of the product, to which no way was calculated."]}}]}}, "inhibitor_layers": {"Mo(110)": {"form": "a layer of C₅H₇O₂ from Hacac, held by C–Mo and O–Mo bonds (Hacac → C₅H₇O₂* + ½ H₂)", "height_Å": 4.3, "bonds_to_the_face": {"C–Mo": {"for_each_molecule": 4.0, "mean_Å": 2.37}, "O–Mo": {"mean_Å": 2.19}}, "share_of_the_face_hidden_from_above": 0.97, "widest_opening_from_above_Å": 0.9, "widest_opening_with_one_missing_Å": 2.8, "energy_of_adding_the_first_eV": {"r²SCAN+rVV10": -3.29, "rev-vdW-DF2": -3.01, "optB88-vdW": -2.99, "spread": "0.30 eV (9%)"}, "loss_by_H₂": {"equation": "C₅H₇O₂* + H₂ → Hacac + H*", "doubts": ["Some of these results are doubtful; see the notes after them."], "reaction_energy_with_the_by_product_in_the_gas_eV": {"r²SCAN+rVV10": 1.3, "rev-vdW-DF2": 1.06, "optB88-vdW": 1.21, "spread": "0.24 eV (18%)"}, "vibrations": "calculated", "log10_rate_per_molecule_per_second": {"rev-vdW-DF2": [-3.8, -2.2, -1.1], "optB88-vdW": [-4.4, -2.6]}, "notes_on_the_results": {"doubts": ["The layer is crowded, in that its weakest molecule gains 2.1 eV less than a lone one in r²SCAN+rVV10. Any one molecule's loss can relieve that, so a fast loss may only thin the layer."]}}}, "Al₂O₃": {"form": "a layer of C₅H₇O₂ from Hacac, held by O–Al bonds, in place of some of the face's OH (Hacac + OH* → C₅H₇O₂* + H₂O)", "molecules_in_the_cell": 4, "molecules_per_nm2": 3.6, "height_Å": 4.0, "bonds_to_the_face": {"O–Al": {"for_each_molecule": 2.0, "mean_Å": 1.92}}, "hydrogen_bonds": {"the face's O–H to its O": {"for_each_molecule": 0.5, "mean_Å": 2.01}}, "share_of_the_face_hidden_from_above": 0.92, "widest_opening_from_above_Å": 2.2, "widest_opening_with_one_missing_Å": 2.4, "face's_protons_left_in_the_cell": {"O–H": 4}, "energy_of_adding_the_first_eV": {"r²SCAN+rVV10": -0.67, "rev-vdW-DF2": -0.56, "optB88-vdW": -0.74, "HSE06-D3(BJ)": -0.71, "ωB97M-V": -0.78, "spread": "0.22 eV (33%)"}, "loss_by_heat": {"equation": "C₅H₇O₂* + H* → Hacac", "doubts": ["Some of these results are doubtful; see the notes after them."], "reaction_energy_with_the_by_product_in_the_gas_eV": {"r²SCAN+rVV10": 1.17, "rev-vdW-DF2": 1.03, "optB88-vdW": 1.34, "HSE06-D3(BJ)": 0.94, "ωB97M-V": 1.32, "spread": "0.40 eV (34%)"}, "vibrations": "calculated", "log10_rate_per_molecule_per_second": {"r²SCAN+rVV10": [3.4, 5.6, 7.0], "rev-vdW-DF2": [2.9, 5.2, 6.7], "optB88-vdW": [2.8, 5.2, 6.7], "HSE06-D3(BJ)": [4.0, 6.1, 7.4], "ωB97M-V": [2.9, 5.2, 6.7], "spread": [1.2, 0.9, 0.7]}, "notes_on_the_results": {"doubts": ["The layer is crowded, in that its weakest molecule gains 0.7 eV less than a lone one in r²SCAN+rVV10. Any one molecule's loss can relieve that, so a fast loss may only thin the layer."]}}, "loss_by_H₂": {"equation": "C₅H₇O₂* + H₂ → Hacac + H*", "doubts": ["Some of these results are doubtful; see the notes after them."], "reaction_energy_with_the_by_product_in_the_gas_eV": {"r²SCAN+rVV10": 2.18, "rev-vdW-DF2": 1.85, "optB88-vdW": 2.22, "HSE06-D3(BJ)": 1.83, "ωB97M-V": 2.35, "spread": "0.52 eV (24%)"}, "vibrations": "calculated", "log10_rate_per_molecule_per_second": {"r²SCAN+rVV10": [-13.4, -9.6, -7.2], "rev-vdW-DF2": [-13.2, -9.5, -7.1], "optB88-vdW": [-13.5, -9.7, -7.3], "HSE06-D3(BJ)": [-12.9, -9.2, -6.9], "ωB97M-V": [-13.3, -9.5, -7.1], "spread": [0.6, 0.5, 0.4]}, "notes_on_the_results": {"doubts": ["The layer is crowded, in that its weakest molecule gains 0.7 eV less than a lone one in r²SCAN+rVV10. Any one molecule's loss can relieve that, so a fast loss may only thin the layer."]}}}}, "precursor_on_a_full_layer": {"Mo(110)": {"cell": "1.54 nm², with 158 atoms in the slab and its layer, 2×2 k-points and a cutoff of 570 eV", "doubts": ["Some of these results are doubtful; see the notes after them."], "whole_molecule": {"held_by": "the charge that it has traded with the surface, with no bond or hydrogen bond, going by distances", "shortest_distances_Å": {"its F to an inhibitor's H": 2.06}, "height_of_its_Mo_above_the_undisturbed_layer's_highest_heavy_atom_Å": 2.1, "bader_charge_of_the_bound_molecule_e": -0.85, "binding_energy_eV": {"r²SCAN+rVV10": -1.69, "rev-vdW-DF2": -1.38, "optB88-vdW": -1.59, "spread": "0.31 eV (18%)"}, "vibrations": "estimated", "desorption": {"log10_prefactor_per_second_at_400_C": 15.3, "log10_rate_constant_per_second": {"r²SCAN+rVV10": [0.4, 3.8, 5.9], "rev-vdW-DF2": [3.4, 6.1, 7.7], "optB88-vdW": [1.4, 4.5, 6.5], "spread": [3.0, 2.3, 1.8]}}}, "fastest_reaction_by_r²SCAN+rVV10_at_400_C": {"equation": "MoF₆ → its products* (Mo–F parted)", "doubts": ["Some of these results are doubtful; see the notes after them."], "sort": "a reaction in which its Mo–F bond parts", "lengths_at_its_top_Å": {"Mo–F, parting": 2.57}, "vibrations": "from the clean face and estimated", "log10_prefactor_per_second_at_400_C": 12.3, "notes_on_the_results": {"doubts": ["By r²SCAN+rVV10 at 400 °C its product mostly falls back, so its rate rests on the assumed further step, and would be higher if that is quicker.", "The search moved inhibitors by up to 3.9 Å across the face, and the energies include that. No barrier to those moves was calculated, so the layer may block more than this shows."]}}, "note_on_the_rates": "They take the molecule to wait as the bound ion, whose coverage isn't known. An empty site's rate, which is an upper limit, has a log10 of 1.4 at 400 °C in r²SCAN+rVV10.", "other_reactions": [{"equation": "MoF₆ → MoF₅* + F*", "doubts": ["Some of these results are doubtful; see the notes after them."], "notes_on_the_results": {"doubts": ["At 400 °C its product mostly falls back.", "Its product has a MoF₅ with no bond to the face or the layer. Whether that would stay wasn't calculated."]}}, {"equation": "[C₅H₇O₂]* + MoF₆ → F* + [C₅H₇O₂]MoF₅*, where the inhibitor's group is in square brackets"}], "notes_on_the_results": {"doubts": ["The bound precursor is partly or wholly an ion, with no bond to the face or the layer. Such ions repel, so this binding holds only for about one to a cell, and doesn't show that they would fill the sites. No hybrid checked that transfer of charge, which semilocal functionals tend to overstate."]}}}, "precursor_on_a_layer_with_one_molecule_missing": {"Mo(110)": "Its search failed, or found no lasting reaction though the full layer's did, so no value is given.", "Al₂O₃": {"note": "These take the layer as given, though r²SCAN+rVV10 doesn't show it to stay at 250 or 400 or 550 °C.", "cell": "1.11 nm², with 147 atoms in the slab and its layer, 1×1 k-points and a cutoff of 570 eV", "doubts": ["Some of these results are doubtful; see the notes after them."], "whole_molecule": {"held_by": "no bond or hydrogen bond, going by distances", "shortest_distances_Å": {"its F to the face's H": 2.27}, "height_of_its_Mo_above_the_undisturbed_layer's_highest_heavy_atom_Å": 0.8, "bader_charge_of_the_bound_molecule_e": -0.35, "binding_energy_eV": {"r²SCAN+rVV10": -0.52, "rev-vdW-DF2": -0.49, "optB88-vdW": -0.67, "HSE06-D3(BJ)": -0.36, "spread": "0.31 eV (60%)"}, "vibrations": "estimated", "desorption": {"log10_prefactor_per_second_at_400_C": 15.3, "log10_rate_constant_per_second": {"r²SCAN+rVV10": [11.6, 12.5, 13.0], "rev-vdW-DF2": [12.0, 12.8, 13.2], "optB88-vdW": [10.2, 11.4, 12.1], "HSE06-D3(BJ)": ["at once", "at once", "at once"]}}}, "other_reactions": [{"doubts": ["Some of these results are doubtful; see the notes after them."], "r²SCAN+rVV10": {"reaction_energy_eV": -2.16}, "notes_on_the_results": {"doubts": ["Its top is a constrained structure, and no saddle.", "Its top is a structure with the whole precursor held where its way in between the inhibitors was hardest in the learned potential. That top, and so the barrier, are those of getting in between the inhibitors, and not of the change in bonds.", "The search drew one of the face's own O atoms 2.0 Å up in the products, and the energies include that. No barrier to that was calculated.", "Other bonds changed too, or an inhibitor was pushed up, and the energies include that."]}}], "notes_on_the_results": {"doubts": ["The whole precursor also has a lower state between the inhibitors. In r²SCAN+rVV10 it lies at -1.45 eV from the gas, and a held structure on that way in at -0.39. The rates don't wait in it, and so may be too high where it's cool."]}}}, "comparison": {"about": "These are calculated steps on ideal slabs, and no forecast of whether or where a film grows, even where the methods agree. A rule that we built on such steps called 22 of 50 published cases of selective deposition rightly (44%), where always saying “no selectivity” gets 25. What follows comes from the same states as the rates above. The precursor's uptake is how often an empty site gains it for at least a second. Where the bound molecule stays that long, every collision is assumed to count, less any that a calculated saddle before that state turns back. Otherwise it's the collisions times the chance of its likeliest reaction that leaves its central atom there. It has a range where a product can fall back or carry that atom off, or where the whole molecule, if it ignored its neighbours, would fill most sites but leaves within a second, as the further step that uses that state up takes a second or no time. Where r²SCAN+rVV10 has a by-product leave within that second, its calculated exit is the further step, and gives no range. By our own criterion the inhibitor stays where a lone molecule takes the layer's form within 100 s at 100 Pa, and then can't return to the gas within a second. A form that loses an H to a metal, or an acidic one to a bare metallic nitride's N or a metal's adsorbed O (whose hop to the metal is assumed), stays instead unless it's over 0.2 eV uphill in free energy, with that H adsorbed or gone as H₂ at 0.1 Pa, and always where we lack the H's energy. The layer is then taken to be complete, unless heat removes one of its molecules, or takes one over the top of a scission on a metal (other than a β hydrogen's), within a second, which may only thin it, and the precursor then has no rate. Nor has it where a form that wouldn't last crosses such a top, or loses one of two fragments other than H, sooner than it returns to the gas. Otherwise, where no form stays the surface is taken to be clean, though a few molecules may still break there, and where only another form does, whose layer wasn't calculated, the precursor has no rate. A layer is full by our own cut-off on what a further molecule gains, and a missing molecule's site is as it was before the inhibitor came. Further bonds, cross-links and reactions of a molecule's leftover ligands are left out, and only a few sorts of loss were searched. A form that has given off a by-product is assumed not to return, though on a hydroxylated oxide it might, by taking a neighbouring OH's proton.", "the_inhibitor's_fate": {"Mo(110)": {"note": "These leave out its decomposition, which has no calculated rate.", "r²SCAN+rVV10": ["stays unless it decomposes", "stays unless it decomposes", "stays unless it decomposes"], "rev-vdW-DF2": ["stays unless it decomposes", "stays unless it decomposes", "stays but may not fill its layer"], "optB88-vdW": ["stays unless it decomposes", "stays unless it decomposes", "stays unless it decomposes"]}, "Al₂O₃": {"r²SCAN+rVV10": ["thins or decomposes", "thins or decomposes", "thins or decomposes"], "rev-vdW-DF2": ["thins or decomposes", "thins or decomposes", "thins or decomposes"], "optB88-vdW": ["thins or decomposes", "thins or decomposes", "thins or decomposes"], "HSE06-D3(BJ)": ["thins or decomposes", "thins or decomposes", "thins or decomposes"], "ωB97M-V": ["thins or decomposes", "thins or decomposes", "thins or decomposes"]}}, "log10_of_the_precursor's_uptake_on_Mo(110)_over_that_on_Al₂O₃": {"without the inhibitor": {"r²SCAN+rVV10": [0.0, 0.0, 0.3], "rev-vdW-DF2": [1.1, 2.0, 2.7], "optB88-vdW": [0.1, 0.7, 1.5], "spread": [1.1, 2.0, 2.4]}}, "at_400_C": {"without the inhibitor": "By r²SCAN+rVV10, on Mo(110) the precursor binds by 3.4 eV and stays, and is assumed to be taken up at every collision, which is an upper limit, as any barrier on its way in is left out. On Al₂O₃ the precursor is taken up by reacting (MoF₆ → MoF₅* + F*, with one of the face's O pulled off it and onto the Mo in the product's settled form, so that the unit has no bond to the face), at very roughly 10^4 s⁻¹. On Al₂O₃ the top is approximate, so the rate is rough. On Al₂O₃ part of that reaction's way has no calculated top, so the rate may be too high. Its calculated uptake is within tenfold on the two by r²SCAN+rVV10 and optB88-vdW, but at least tenfold faster on Mo(110) by rev-vdW-DF2. It's over 1 s⁻¹ on both by all 3 methods."}}, "run_times": {"about": "Measured hours of all the calculations that this pair draws on, most of which other records share. A card is a GPU.", "programs": ["dft", "dft", "PET-MAD-S 1.6.0", "dft-python", "simple-dftd3 1.7"], "r²SCAN+rVV10": {"core_hours": 2364.74}, "rev-vdW-DF2": {"core_hours": 174.45}, "optB88-vdW": {"core_hours": 197.03}, "HSE06-D3(BJ)": {"core_hours": 27.21, "card_hours": 0.22}, "ωB97M-V": {"core_hours": 15.14, "card_hours": 0.22}, "searches, and other runs": {"core_hours": 670.76, "card_hours": 0.36}}}